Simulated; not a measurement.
{"formula": "BaPdAuGaSn", "space_group": "P4/nmm", "property": "band gap", "method": {"name": "HSE06, without phonons or spin–orbit coupling", "program": "our DFT code", "known_error": "In our tests HSE06 closed several narrow gaps, of up to 0.3 eV, and an optical one of 0.75 eV. A zero can also be false where the real crystal has a lower symmetry."}, "values": {"band_gap_eV": 0.0, "band_gap_with_spin_orbit_eV": null}, "structure": {"origin_choice": 2, "cell": {"a": 4.664, "c": 10.839}, "sites": [["Ba", "2c", 0.25, 0.25, 0.233], ["Pd", "2a", 0.75, 0.25, 0], ["Au", "2c", 0.25, 0.25, 0.6591], ["Ga", "2c", 0.25, 0.25, 0.9012], ["Sn", "2b", 0.75, 0.25, 0.5]], "relaxed_in": "r²SCAN", "starting_structure": "a calculated one from the Open Quantum Materials Database"}, "ground_state": {"method": "r²SCAN", "program": "our DFT code", "energy_above_hull_meV_per_atom": 57, "band_gap_eV": 0.0, "band_gap_with_spin_orbit_eV": 0.0, "magnetic_order": "none"}, "repeats": [{"of": "relaxation and ground state", "report": ["Where the record gives no value, any figure that this repeat has for it isn't a value either.", "VASP relaxed BaPdAuGaSn again in r²SCAN, from our DFT code's structure but with its own starting spins, with VASP's own PAW files and energies of the elements. Our DFT code's values are in brackets.", "It has space group P4/nmm, with a = 4.644 Å (4.664 Å), c = 10.952 Å (10.839 Å), and no atom shifted by more than 0.036 Å within the cell.", "Formation energy: −0.691 eV per atom (−0.690).", "Volume: 23.62 Å³ per atom (23.58).", "Gap in HSE06: 0.00 eV (0.00).", "Gap in r²SCAN: 0.00 eV (0.00)."], "run_times": {"this_calculation": ["The learned potential PET-OMat, finite-difference Hessian to precondition DFT's relaxation, 2 runs (10 atoms): 9 to 10 s each on 4 vCPUs.", "Our DFT code, HSE06 single point with band energies (10 atoms, 8 k-points, bands at 3 k-points): 12 s on 16 vCPUs (AMD EPYC)."]}}], "notes_on_the_results": {"notes": ["HSE06 with spin–orbit coupling wasn't run, since so plain a metal would have no gap with it either."]}, "run_times": {"this_property": ["Our DFT code, HSE06 single point with band energies (10 atoms, 64 k-points, bands at 9 k-points): 30 s on 16 vCPUs (AMD EPYC)."]}}